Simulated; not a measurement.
{"formula": "HeZn6O6", "space_group": "Pm-3", "property": "relaxed structure and formation energy", "method": {"name": "r²SCAN", "program": "dft", "known_error": "On oxides and halides in our tests, it missed measured formation enthalpies by 0.07 eV per atom and volumes by 1% on average. Its competing phases and elements may have used any of our builds. Put on one zero, their energies agreed within 0.13 meV per atom in nine of ten, but about one magnetic run in fifty ended in another state."}, "notes": ["A learned potential took the relaxation's first steps, and DFT finished it. No distortion of lower symmetry was looked for, except any that an order of spins or orbitals brings, so the crystal may be unstable against one.", "The hull is built from a list of measured and predicted phases of these elements, in the same method. Most of those were relaxed by a learned potential and then loosely by DFT, which in a few left the potential's cell as it was.", "Our list of phases has no other structure of this formula, so none was compared.", "The gap of an oxide of Zn, Cd, In or tetravalent Sn in r²SCAN is often half the real one."], "values": {"formation_energy_eV_per_atom": -1.413, "energy_above_hull_meV_per_atom": 98, "cohesive_energy_eV_per_atom": 3.4, "band_gap_eV": 1.75, "gap_is_direct": true, "least_direct_gap_eV": 1.75, "density_g_per_cm3": 4.7, "volume_Å3_per_atom": 13.39, "magnetic_order": "none", "dimensions_of_bonding": 3, "is_polar": false, "nearest_neighbours_Å": {"Zn–O": 1.97, "He–O": 3.12}, "neighbours": {"He": "12 O at 3.12 Å and 12 Zn at 3.12 Å", "Zn": "4 O at 1.97 Å [ZnO₄ tetrahedron, angles 90 to 120°]", "O": "4 Zn at 1.97 Å"}, "shortest_distances_of_other_pairs_Å": {"Zn–Zn": 2.79}, "lowest_mixture_of_other_formulas": [{"formula": "ZnO", "space_group": "P6_3mc", "share_of_atoms": 0.923, "formation_energy_eV_per_atom": -1.636, "structure_is_from": "the Materials Project"}, {"formula": "He", "share_of_atoms": 0.077}], "energy_above_that_mixture_meV_per_atom": 98}, "structure": {"cell": {"a": 5.584}, "sites": [["He", "1a", 0, 0, 0], ["Zn", "6f", 0.2503, 0, 0.5], ["O", "6g", 0.2498, 0.5, 0]], "relaxed_in": "r²SCAN", "before_relaxation": {"source": "a calculated one from the Alexandria database", "space_group": "Pm-3", "cell": {"a": 5.676}, "sites": [["He", "1a", 0, 0, 0], ["Zn", "6f", 0.2503, 0, 0.5], ["O", "6g", 0.2499, 0.5, 0]]}}, "notes_on_the_results": {"notes": ["Through its 12 O, He shares faces with 12 Zn, edges with 6 He, and corners with 12 Zn. Through its 4 O, Zn shares faces with 2 He, edges with 2 Zn, and corners with 2 He and 8 Zn (Zn–O–Zn 120°).", "The formation energy is relative to He atoms, hcp Zn and O₂ molecules.", "No moments survive from a start with parallel spins.", "The band gap is direct, at Γ."]}, "run_times": {"relaxation_and_ground_state": ["The learned potential PET-MAD, first guess at the structure, which DFT may not use (13 atoms): 18 s on 4 vCPUs (AMD EPYC).", "r²SCAN single point (13 atoms, 54 k-points, spin-polarised): 11 s on 4 vCPUs (Intel Xeon).", "r²SCAN relaxation (13 atoms, 54 k-points, 5 steps): 11 s on 4 vCPUs (Intel Xeon).", "r²SCAN relaxation (13 atoms, 250 k-points, 2 steps): 6 s on 16 vCPUs (Intel Xeon).", "r²SCAN single point with band energies, 2 runs (13 atoms, 54 k-points): 5 s (bands at 2 k-points) and 9 s (bands at 35 k-points) on 4 vCPUs (Intel Xeon).", "Together these used 5.2 vCPU-minutes."]}}